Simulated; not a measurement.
{"formula": "TaON", "space_group": "P2_1/c", "property": "spin–orbit splittings at the band edges", "method": {"name": "r²SCAN with spin–orbit coupling", "program": "our DFT code", "known_error": "In our tests on 11 semiconductors with no atom heavier than tellurium, r²SCAN's split-off energies were typically 5% under the measured ones (in Carrier and Wei, arXiv:cond-mat/0403409), while its gaps are usually too narrow, and its spin splittings have had only one test against measurement (Sakano et al., arXiv:1205.3005)."}, "notes": ["The bands, and so the gap, were made self-consistent with spin–orbit coupling, with no atom moved.", "The crystal has an inversion, which with time reversal keeps every level twofold, so no band's spins are split.", "Coordinates of k are in the reciprocal axes of the conventional cell.", "The remaining notes are on the crystal's structure and ground state.", "The gap in r²SCAN is typically 20 to 30% too narrow, by our tests."], "caution": "The crystal's structure or ground state is in some doubt; see the notes after the results.", "structure": {"cell": {"a": 4.971, "b": 5.035, "c": 5.186, "beta": 99.63}, "sites": [["Ta", "4e", 0.2069, 0.0453, 0.2839], ["O", "4e", 0.4378, 0.1742, 0.653], ["N", "4e", 0.0558, 0.744, 0.5211]], "relaxed_in": "r²SCAN", "starting_structure": "a measured one from the Crystallography Open Database"}, "values": {"r²SCAN_gap_without_the_coupling_eV": 2.34, "r²SCAN_gap_with_the_coupling_eV": 2.33, "valence_top_at": "near k = (0, 0.31, 0)", "conduction_bottom_at": "zone-boundary point k = (0.5, 0, 0)", "valence_spin_splitting_meV": 0, "valence_spin_splitting_coefficient_α_eV_Å": 0, "conduction_spin_splitting_meV": 0, "conduction_spin_splitting_coefficient_α_eV_Å": 0}, "measured": ["Measured: band gap 2.4 eV (powder, metal-loaded photocatalyst).", "Measured: band gap 2.5 eV (approximate value)."], "ground_state": {"method": "r²SCAN", "program": "our DFT code", "energy_above_hull_meV_per_atom": 0, "magnetic_order": "none"}, "notes_on_the_results": {"notes": ["Without the coupling, neither edge is a threefold level that lies clear of the other bands, so no split-off energy is given.", "The remaining notes are on the crystal's structure and ground state.", "Only estimates put some other structures of this formula higher, so one may still be lower. They rest partly on a stored DFT result in ABINIT's r²SCAN, shifted by a fit to the scale of our DFT code's r²SCAN, and partly on a structure that a learned potential relaxed, and DFT didn't."]}, "run_times": {"this_property": ["Our DFT code, r²SCAN+SOC single point with band energies (12 atoms, 80 k-points, with a search for the band edges): 96 s on 16 vCPUs (Intel Xeon)."]}}